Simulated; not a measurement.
{"formula": "HgSn3SbAs", "space_group": "P2_1/m", "property": "electric field gradients and quadrupole couplings", "method": {"name": "r²SCAN+rVV10", "program": "dft", "known_error": "These runs use's own PAW data, which differ from the ground state's."}, "notes": ["The gradients are for atoms at rest. Vzz is the tensor's principal value of largest size. A coupling is the size of eQVzz/h, for the isotope's tabulated quadrupole moment Q (Stone, IAEA, INDC(NDS)-0833, 2021). A site's number counts its element's sites in the structure's order.", "Spin–orbit coupling is left out, which can move the gradients at and beside Hg, Sn and Sb. In our tests it moved some heavy elements' by next to nothing, and Bi's in Bi₂Se₃ by over half.", "We haven't compared a gradient at Hg with measurement, so the known error doesn't cover it."], "caution": "Some of these results are doubtful; see the notes after them.", "structure": {"cell": {"a": 8.668, "b": 4.124, "c": 8.879, "beta": 93.54}, "sites": [["Hg", "2e", 0.1204, 0.25, 0.1598], ["Sn", "2e", 0.1469, 0.25, 0.8332], ["Sn", "2e", 0.615, 0.25, 0.8457], ["Sn", "2e", 0.6255, 0.25, 0.4911], ["Sb", "2e", 0.13, 0.25, 0.4922], ["As", "2e", 0.6186, 0.25, 0.1634]], "relaxed_in": "r²SCAN+rVV10", "starting_structure": "a calculated one from the Alexandria database"}, "values": {"sites": {"Hg": {"Vzz_1e21_V_per_m2": -15.0, "asymmetry": 0.6, "Vzz_axis": "at 18° to its shortest bond (to Sn)", "isotope": "201Hg", "quadrupole_coupling_size_MHz": 140, "highest_NQR_line_MHz": 74.1}, "Sn1": {"Vzz_1e21_V_per_m2": -7.2, "asymmetry": 0.31}, "Sn2": {"Vzz_1e21_V_per_m2": -6.9, "asymmetry": 0.43}, "Sn3": {"Vzz_1e21_V_per_m2": 10.8, "asymmetry": 0.09}, "Sb": {"Vzz_1e21_V_per_m2": 6.26, "asymmetry": 0.97, "isotope": "121Sb", "quadrupole_coupling_size_MHz": 82.1, "highest_NQR_line_MHz": 21.8}, "As": {"Vzz_1e21_V_per_m2": 1.76, "asymmetry": 0.67, "isotope": "75As", "quadrupole_coupling_size_MHz": 13.2, "highest_NQR_line_MHz": 7.09}}}, "ground_state": {"method": "r²SCAN+rVV10", "program": "dft", "energy_above_hull_meV_per_atom": 69, "magnetic_order": "none"}, "notes_on_the_results": {"notes": ["At Sn1, Sn2, Sn3, Sb and As, a coarser mesh of k-points may change the gradient by up to a quarter, or by 0.04 × 10²¹ V/m² where it is small.", "Where the asymmetry is near 1, Vzz's sign and axis say little."]}, "run_times": {"this_property": ["r²SCAN+rVV10 single point with electric field gradients (12 atoms, 616 k-points): 52 s on 16 vCPUs (Intel Xeon).", "r²SCAN+rVV10 single point with electric field gradients on a coarser k-mesh as a check (12 atoms, 300 k-points): 51 s on 4 vCPUs (Intel Xeon).", "Together these used 17 vCPU-minutes."]}}